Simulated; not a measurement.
{"formula": "Ta3Nb2Ru", "space_group": "Imma", "property": "Bader charges", "method": {"name": "r²SCAN, with Bader's analysis of the density", "program": "our DFT code", "known_error": "In our tests on over 100 crystals, our DFT code's and VASP's mean charges of an element differed by 0.01 e in the median, and by about 0.3 e at most, in perchlorates, where our DFT code's match a calculation with all the electrons."}, "notes": ["Sites are numbered by element in the order of the structure's list, and are given only where an element's atoms differ by 0.05 e or more.", "A Bader charge is not an oxidation state: in a salt it's usually smaller, and in an alloy it also counts how the atoms share the space.", "Our own script averages the atoms' charges, and gives any maximum of the density on a bond between two like atoms of a non-metal or metalloid to those atoms.", "Electrons between the atoms, as in an electride, count as an atom's unless the density has a maximum there.", "The values leave out spin–orbit coupling."], "values": {"mean_charges_e": {"Ta": 0.37, "Nb": 0.14, "Ru": -1.4}, "charges_of_unlike_sites_e": {"Ta1": 0.28, "Ta2": 0.42}, "mean_basin_volumes_Å3": {"Ta": 16.7, "Nb": 16.4, "Ru": 19.8}}, "structure": {"cell": {"a": 4.583, "b": 6.541, "c": 13.696}, "sites": [["Ta", "4a", 0, 0, 0], ["Ta", "8h", 0, 0.0072, 0.331], ["Nb", "4e", 0, 0.25, 0.5005], ["Nb", "4e", 0, 0.25, 0.8324], ["Ru", "4e", 0, 0.25, 0.1682]], "relaxed_in": "r²SCAN", "starting_structure": "a calculated one from the Open Quantum Materials Database"}, "ground_state": {"method": "r²SCAN", "program": "our DFT code", "energy_above_hull_meV_per_atom": 14, "magnetic_order": "none"}, "run_times": {"this_property": ["Our DFT code, r²SCAN single point with Bader charges (12 atoms, 480 k-points): 25 s on 16 vCPUs (Intel Xeon)."]}}